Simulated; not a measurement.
{"formula": "CaAs", "space_group": "P-62m", "property": "vacancy", "of": {"defect": "Ca vacancy", "site": ["Ca", "3f", 0.3156, 0, 0], "charge": 0}, "method": {"name": "r²SCAN+rVV10 supercell, relaxed in a fixed cell", "program": "dft", "known_error": "In 25 pure metals the vacancy's energy was 0.3 eV from the measured one on average and up to 1.1 eV off, and five vacancies other than O's in compounds with a gap were 0.2 to 1.1 eV too low; no alloy or metallic compound was checked, and of magnetic compounds only two oxides, whose O vacancies were 0.3 and 0.9 eV too high."}, "notes": ["It is in a supercell of 72 atoms that repeats every 11.8 Å.", "In the compound the chemical potential of Ca is at most its element's, and wherever it is lower, the vacancy costs less by as much.", "This functional tends to spread holes that may really be localised, with a distortion and a deep level, and no starting structure was made to localise a single one.", "Only the neutral defect was calculated, though in a crystal with a gap a charged one may cost less.", "An element's sites are numbered in the order in which the structure lists them."], "caution": "Some of these results are doubtful; see the notes after them.", "values": {"formation_energy_with_its_atom_put_in_its_element_eV": 4.18, "the_same_with_no_atom_moved_eV": 4.41, "element_as": "fcc Ca (space group Fm-3m)", "change_of_net_moment_muB": 0.0}, "structure": {"cell": {"a": 7.831, "c": 5.884}, "sites": [["Ca", "3f", 0.3156, 0, 0], ["Ca", "3g", 0.6496, 0, 0.5], ["As", "2e", 0, 0, 0.2879], ["As", "4h", "1/3", "2/3", 0.2171]], "relaxed_in": "r²SCAN+rVV10", "starting_structure": "a measured one from the Crystallography Open Database"}, "ground_state": {"method": "r²SCAN+rVV10", "program": "dft", "energy_above_hull_meV_per_atom": 0, "magnetic_order": "none"}, "notes_on_the_results": {"notes": ["Of the sites that DFT relaxed, the cheapest is Ca1. The energy with no atom moved is rough, since it adds the gain by relaxing as found on the relaxation's coarser k-points.", "Relaxing moves the nearest atoms: 6 As by under 0.01 Å.", "The crystal's gap in r²SCAN+rVV10 is 0.07 eV, and the vacancy leaves 2.0 holes in the valence band or near it. Electrons or holes crowd the band of so small a cell, and an estimate of that, 0.18 eV, has been taken off the energy. Even so, the vacancy's energy can lie 0.5 eV from a lone one's.", "The final run's finer k-points raised the vacancy's energy by 0.14 eV, which is included. A learned potential (PET-OMat) gave DFT its first guesses, and found no other low minimum by pushing the atoms around this vacancy. Six further starting structures for DFT had a new bond between two of the vacancy's anions. Those gave no clearly lower form. Also relaxed: Ca2, 0.01 eV higher (its largest move is Ca's 0.10 Å).", "The remaining notes are on the crystal's structure and ground state.", "Learned potentials relaxed some other structures of this formula and put them higher, and DFT didn't calculate them, so one may still be lower.", "In r²SCAN+rVV10, a gap as narrow as this crystal's is often half the real one, or less."]}, "run_times": {"this_property": ["The learned potential PET-OMat, relaxations of a supercell with a vacancy (71 atoms, 2 defect positions): 40 s on 16 vCPUs (AMD EPYC).", "r²SCAN+rVV10 relaxation in a fixed cell, 9 runs (2×2×2 k-mesh): from 44 s (72 atoms, 4 steps) to 2.1 min (71 atoms, 9 steps) on 16 vCPUs (AMD EPYC), summing to 11 min.", "r²SCAN+rVV10 single point, 20 runs (71 atoms): from 26 s (2×2×2 k-mesh) to 1.8 min (2×2×2 k-mesh, spin-polarised) on 16 vCPUs (AMD EPYC), summing to 25 min.", "r²SCAN+rVV10 single point, 2 runs (12 atoms): 14 s (48 k-points) and 33 s (216 k-points) on 4 vCPUs (AMD EPYC).", "Together these used 9.9 vCPU-hours.", "Its runs, timed or not, include those on the perfect crystal, but not any shared ones behind its element's energy."]}}